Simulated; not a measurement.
{"formula": "InGa5I6", "space_group": "C2/m", "property": "Bader charges", "method": {"name": "r²SCAN+rVV10, with Bader's analysis of the density", "program": "our DFT code", "known_error": "In our tests on over 100 crystals, our DFT code's and VASP's mean charges of an element differed by 0.01 e in the median, and by about 0.3 e at most, in perchlorates, where our DFT code's match a calculation with all the electrons."}, "notes": ["A Bader charge is not an oxidation state: in a salt it's usually smaller, and in an alloy it also counts how the atoms share the space.", "Our own script averages the atoms' charges, and gives any maximum of the density on a bond between two like atoms of a non-metal or metalloid to those atoms.", "The values leave out spin–orbit coupling.", "The remaining notes are on the crystal's structure and ground state.", "The gap of a halide in r²SCAN+rVV10 is typically 25 to 35% too narrow, by our tests."], "structure": {"cell": {"a": 8.06, "b": 13.885, "c": 8.03, "beta": 109.35}, "sites": [["In", "2a", 0, 0, 0], ["Ga", "2d", 0, 0.5, 0.5], ["Ga", "4g", 0, 0.3335, 0], ["Ga", "4h", 0, 0.1652, 0.5], ["I", "4i", 0.2625, 0, 0.7503], ["I", "8j", 0.2413, 0.3281, 0.7418]], "relaxed_in": "r²SCAN+rVV10", "starting_structure": "a calculated one from the Alexandria database"}, "values": {"mean_charges_e": {"In": 0.62, "Ga": 0.55, "I": -0.56}, "mean_basin_volumes_Å3": {"In": 30.4, "Ga": 24.5, "I": 45.1}}, "ground_state": {"method": "r²SCAN+rVV10", "program": "our DFT code", "energy_above_hull_meV_per_atom": 113, "magnetic_order": "none"}, "run_times": {"this_property": ["Our DFT code, r²SCAN+rVV10 single point with Bader charges (12 atoms, 96 k-points): 15 s on 16 vCPUs (Intel Xeon)."]}}